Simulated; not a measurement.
{"formula": "Pt2S3", "space_group": "R-3m", "property": "relaxed structure and formation energy", "method": {"name": "r²SCAN+rVV10", "program": "dft", "known_error": "On layered crystals in our tests, it missed measured formation enthalpies by 0.08 eV per atom and volumes by 1.9% on average. Its competing phases and elements may have used any of our builds. Put on one zero, their energies agreed within 0.13 meV per atom in nine of ten, but about one magnetic run in fifty ended in another state."}, "notes": ["A learned potential took the relaxation's first steps, and DFT finished it. No distortion of lower symmetry was looked for, except any that an order of spins or orbitals brings, so the crystal may be unstable against one.", "The values with spin–orbit coupling rest on a further run, with no atom moved. All the others leave it out.", "The hull is built from a list of measured and predicted phases of these elements, in the same method. Most of those were relaxed by a learned potential and then loosely by DFT, which in a few left the potential's cell as it was.", "In our tests the cohesive energies of 22 transition metals missed by 0.4 eV per atom on average, and a compound carries its elements' errors in proportion.", "The states at the Fermi level are averaged over about 0.1 eV.", "A label such as Pt1 counts that element's sites, in the structure's order.", "The formation energy is relative to fcc Pt and orthorhombic S₈."], "structure": {"cell": {"a": 3.572, "c": 48.858}, "sites": [["Pt", "6c", 0, 0, 0.0514], ["Pt", "6c", 0, 0, 0.149], ["S", "6c", 0, 0, 0.257], ["S", "6c", 0, 0, 0.36], ["S", "6c", 0, 0, 0.4611]], "relaxed_in": "r²SCAN+rVV10", "before_relaxation": {"source": "a calculated one from the Open Quantum Materials Database", "space_group": "R-3m", "cell": {"a": 3.605, "c": 50.913}, "sites": [["Pt", "6c", 0, 0, 0.0513], ["Pt", "6c", 0, 0, 0.1494], ["S", "6c", 0, 0, 0.2581], ["S", "6c", 0, 0, 0.3609], ["S", "6c", 0, 0, 0.4623]]}}, "values": {"formation_energy_eV_per_atom": -0.396, "energy_above_hull_meV_per_atom": 77, "cohesive_energy_eV_per_atom": 4.69, "band_gap_eV": 0.0, "states_at_fermi_level_per_eV_per_atom": 0.21, "unenhanced_sommerfeld_coefficient_mJ_per_K2_per_mol_of_atoms": 0.49, "density_g_per_cm3": 8.97, "volume_Å3_per_atom": 18.0, "magnetic_order": "none", "formation_energy_with_spin_orbit_eV_per_atom": -0.396, "band_gap_with_spin_orbit_eV": 0.0, "states_at_fermi_level_with_spin_orbit_per_eV_per_atom": 0.2, "dimensions_of_bonding": 2, "is_polar": false, "nearest_neighbours_Å": {"Pt–S": 2.31}, "neighbours": {"Pt1": "6 S (3 at 2.39 and 3 at 2.40 Å) [PtS₆ octahedron, angles 83 to 97°]", "Pt2": "3 S at 2.31 Å and 3 Pt at 2.69 Å", "S1": "3 Pt at 2.40 Å", "S2": "3 Pt at 2.39 Å", "S3": "3 Pt at 2.31 Å"}, "lowest_mixture_of_other_formulas": [{"formula": "PtS2", "space_group": "P-3m1", "share_of_atoms": 0.6, "formation_energy_eV_per_atom": -0.444, "structure_is_from": "the Materials Project"}, {"formula": "PtS", "space_group": "P4_2/mmc", "share_of_atoms": 0.4, "formation_energy_eV_per_atom": -0.518, "structure_is_from": "the Materials Project"}], "energy_above_that_mixture_meV_per_atom": 77}, "notes_on_the_results": {"notes": ["Through its 6 S, Pt1 shares edges with 6 Pt. Through its 3 S, Pt2 shares corners with 6 Pt (Pt–S–Pt 101°).", "The strongest bonds, judged by their lengths, form layers, and the shortest contact between those is S–S at 3.25 Å.", "No other structure of this formula was found to lie lower.", "No lower state came from starting with parallel spins.", "Its electrons could fill whole bands, but these overlap the next by at least 1.66 eV."]}, "run_times": {"relaxation_and_ground_state": ["The learned potential PET-MAD, first guess at the structure, which DFT may not use (10 atoms): 12 s on 4 vCPUs (Intel Xeon).", "r²SCAN+rVV10 single point, 3 runs (10 atoms): from 7 s (49 k-points, spin-polarised) to 10 s (200 k-points, spin-polarised, light settings) on 4 vCPUs, summing to 24 s.", "r²SCAN+rVV10 single point (10 atoms, 200 k-points, spin-polarised, light settings): 3 s on one H100 GPU.", "r²SCAN+rVV10 relaxation, 2 runs (10 atoms): 12 s (256 k-points, 7 steps) and 13 s (484 k-points, 5 steps) on 4 vCPUs (Intel Xeon 6975P-C).", "r²SCAN+rVV10 single point with band energies (10 atoms, 242 k-points, bands at 148 k-points): 55 s on 4 vCPUs (AMD EPYC 7R43).", "r²SCAN+rVV10 single point with density of states (10 atoms, 128 k-points, 1,024-point k-mesh for the density of states): 12 s on 4 vCPUs (Intel Xeon 6975P-C).", "r²SCAN+rVV10+SOC single point with density of states (10 atoms, 128 k-points, 1,024-point k-mesh for the density of states): 43 s on 4 vCPUs (Intel Xeon 6975P-C).", "Together these used 11 vCPU-minutes and 3 s of an H100."]}}